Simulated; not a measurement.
{"formula": "CsLiTl2Se2", "space_group": "Pmc2_1", "property": "Bader charges", "method": {"name": "r²SCAN+rVV10, with Bader's analysis of the density", "program": "our DFT code", "known_error": "In our tests on over 100 crystals, our DFT code's and VASP's mean charges of an element differed by 0.01 e in the median, and by about 0.3 e at most, in perchlorates, where our DFT code's match a calculation with all the electrons."}, "notes": ["Sites are numbered by element in the order of the structure's list, and are given only where an element's atoms differ by 0.05 e or more.", "A Bader charge is not an oxidation state: in a salt it's usually smaller, and in an alloy it also counts how the atoms share the space.", "Our own script averages the atoms' charges, and gives any maximum of the density on a bond between two like atoms of a non-metal or metalloid to those atoms.", "The values leave out spin–orbit coupling.", "The remaining notes are on the crystal's structure and ground state.", "The gap in r²SCAN+rVV10 is typically 20 to 30% too narrow, by our tests.", "With spin–orbit coupling a gap in r²SCAN+rVV10 is usually too narrow, so it needn't be nearer the real one than the gap without."], "structure": {"cell": {"a": 4.429, "b": 11.155, "c": 7.645}, "sites": [["Cs", "2a", 0, 0.025, 0], ["Li", "2b", 0.5, 0.2506, 0.4136], ["Tl", "2a", 0, 0.368, 0.6599], ["Tl", "2b", 0.5, 0.3904, 0.0305], ["Se", "2a", 0, 0.2785, 0.2703], ["Se", "2b", 0.5, 0.1907, 0.7291]], "relaxed_in": "r²SCAN+rVV10", "starting_structure": "a calculated one from the Alexandria database"}, "values": {"mean_charges_e": {"Cs": 0.75, "Li": 0.87, "Tl": 0.41, "Se": -1.22}, "charges_of_unlike_sites_e": {"Tl1": 0.37, "Tl2": 0.45, "Se1": -1.27, "Se2": -1.18}, "mean_basin_volumes_Å3": {"Cs": 37.9, "Li": 4.0, "Tl": 32.7, "Se": 40.8}}, "ground_state": {"method": "r²SCAN+rVV10", "program": "our DFT code", "energy_above_hull_meV_per_atom": 56, "magnetic_order": "none"}, "run_times": {"this_property": ["Our DFT code, r²SCAN+rVV10 single point with Bader charges (12 atoms, 120 k-points): 90 s on 4 vCPUs (Intel Xeon)."]}}